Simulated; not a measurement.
{"formula": "CaNiZn2", "space_group": "Cmcm", "property": "orbital make-up of the electronic states", "method": {"name": "r²SCAN, with Löwdin's projections of the states", "program": "our DFT code", "known_error": "In our tests on 61 crystals, our DFT code and VASP agreed within 0.05 eV on a centre and 1 point on a share nine times in ten, but another choice of orbitals often changes a share by 10 to 60% of itself, and typically moves a centre by 0.1 eV, or by 0.3 for an early metal's d and 0.7 for a metal's p."}, "notes": ["Our DFT code projects the states on free atoms' orbitals, made orthogonal by Löwdin's method, and our own script averages over energy, so counts and shares are approximate.", "A shell's centre is the mean energy of the middle 80% of its filled states, over all its element's atoms, and its marks are the means around their 10% and 90% points. Its count includes its share of the bonds, so a formally empty shell has one too.", "In our tests against measurement (in arXiv:1505.05245 and arXiv:2007.11150), r²SCAN put the d states of Zn and Cd 1.6 to 3.2 eV too high.", "Energies are from the Fermi level, and states are counted down to −12 eV, or −17 for Zn 3d. A shell may have gaps between its marks, so its centre is a mean and needn't be a level. Weight in a distant band can pull a mark far out, and the centre too.", "Densities of states are of both spins, and are converged to about 5%, except beside narrow peaks and in dips. Those at the Fermi level are averaged over about 0.1 eV, so beside a steep edge they take in its tail.", "The empty d shell of Ca is projected on for the shares, and not for the counts.", "The d shell of Ca is wide enough to take in part of the neighbours' states, so its weight at the Fermi level can be too high."], "caution": "Some of these results are doubtful; see the notes after them.", "values": {"filled_shells": {"Ni 3d": {"electrons_per_atom": 9.2, "centre_eV": -1.67, "lower_mark_eV": -2.7, "upper_mark_eV": -1.0}, "Zn 3d": {"electrons_per_atom": 10.0, "centre_eV": -7.32, "lower_mark_eV": -7.7, "upper_mark_eV": -7.0}}, "states_at_the_fermi_level_per_eV_per_atom": 0.54, "mean_states_per_eV_per_atom_in_ranges_from_the_fermi_level": {"−1.5 to 0 eV": 0.84, "−0.3 to 0 eV": 0.52, "0 to 0.3 eV": 0.51, "0 to 1.5 eV": 0.45}, "shares_at_the_fermi_level_percent": {"Ni 3d": 23, "Ca 3d": 23, "Zn 3d": 1, "the rest": 53}, "states_at_the_fermi_level_per_eV_per_atom_of_its_element": {"Ca 3d": 0.49, "Ni 3d": 0.5, "Zn 3d": 0.009}}, "structure": {"cell": {"a": 3.949, "b": 10.183, "c": 7.14}, "sites": [["Ca", "4c", 0, 0.051, 0.25], ["Ni", "4c", 0, 0.7717, 0.25], ["Zn", "8f", 0, 0.3281, 0.0629]], "relaxed_in": "r²SCAN", "starting_structure": "a calculated one from the Alexandria database"}, "ground_state": {"method": "r²SCAN", "program": "our DFT code", "energy_above_hull_meV_per_atom": 23, "magnetic_order": "none"}, "notes_on_the_results": {"notes": ["Within 1.5 eV of the Fermi level the density of states, per eV and atom and averaged over about 0.1 eV, is highest (2.89) at the lower end of that range. Within 1.5 eV of the Fermi level it is lowest (0.40) at +1.30 eV.", "The rest of the states lies in shells that aren't named, such as most elements' outer s, or in no orbital, as between the atoms. At the Fermi level it is so large that the named shells are a poor description. Most metals' empty p shells aren't projected on, so their neighbours' counts and shares take in part of that weight."]}, "run_times": {"this_property": ["Our DFT code, r²SCAN single point with density of states, 2 runs (8 atoms, 500 k-points, 2,916-point k-mesh for the density of states): 20 to 21 s each on 16 vCPUs (AMD EPYC).", "Of these, the runs added for the analysis of the shells (methods run: r²SCAN) used 5.3 vCPU-minutes.", "Of these, the runs added for the analysis of the Fermi level (methods run: r²SCAN) used 5.6 vCPU-minutes.", "A calculation may also rest on runs that weren't added for it."]}}